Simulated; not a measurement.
{"formula": "La3ONS2", "space_group": "C2/m", "property": "lattice thermal conductivity", "of": {"temperature_K": 300}, "method": {"name": "the phonons' Boltzmann equation with three-phonon, four-phonon and isotope scattering, and wave-like tunnelling between branches, on forces from r²SCAN", "program": "The DFT code, phono3py 4.13 and FourPhonon 1.3, with our own scripts for the force constants", "known_error": "In our test of r²SCAN near 300 K on 44 crystals that are bonded in three dimensions, it lay typically 13% above single crystals' measured values and 50% above polycrystals', and one in ten was off by a factor of 2."}, "notes": ["The crystal is taken as perfectly ordered, and any mixing of its elements on one kind of site, as in a solid solution, would usually lower the conductivity, and greatly if their masses differ widely.", "The conductivity is a mean over directions, for the perfect lattice as it is at 0 K, whether or not that survives to this temperature.", "The force constants were fitted to the forces in 100 randomly displaced supercells, with Born charges found by perturbation theory with r²SCAN.", "The strongest bonds set the cubic forces' share, which says little of a loosely held atom.", "The carriers' medians are weighted by the heat that each mode carries, and that of the free path needn't be the product of the other two. These medians follow whichever modes still carry the heat, so more scattering can raise them.", "The carriers' speed along a direction is only its part that way, and the figures that name no direction are of the mean.", "Branches are counted from the lowest at each wavevector.", "The phonons' mesh has 630 wavevectors, and a listed mode's share of the heat is that of all its equivalent wavevectors together. The modes nearest Γ also stand for the longer waves that the mesh misses, so their shares, and those of the lowest frequencies, depend on the mesh.", "Tunnelling between branches is in the conductivity, and is left out of the shares of the heat and of the medians.", "An element's sites are numbered in the order in which the structure lists them.", "Wavevectors q are in the reciprocal axes of the conventional cell.", "The remaining notes are on the crystal's structure and ground state.", "The gap in r²SCAN is typically 20 to 30% too narrow, by our tests."], "values": {"conductivity_W_per_m_K": 4.9, "conductivity_by_axis_W_per_m_K": {"a": 4.6, "b": 7.1, "c": 3.0}, "principal_conductivities_W_per_m_K": [3.0, 4.7, 7.1], "isotopically_pure_conductivity_W_per_m_K": 4.9, "conductivity_in_100_nm_grains_W_per_m_K": 3.2, "conductivity_by_axis_within_one_100_nm_grain_W_per_m_K": {"a": 2.9, "b": 4.8, "c": 1.9}, "frequency_below_which_heat_is_carried_in_100_nm_grains_cm-1": {"50%": 64, "90%": 139}, "percent_of_heat_by_the_lowest_three_branches_in_100_nm_grains": 58, "lattice_thermal_diffusivity_mm2_per_s": 3.1, "isochoric_heat_capacity_MJ_per_m3_K": 1.6, "heat_carriers": {"median_free_path_nm": 48, "median_speed_km_per_s": 2.4, "median_lifetime_ps": 18, "percent_of_heat_capacity_that_carries_half_the_heat": 1.4}, "heat_carriers_along_the_best_direction": {"median_speed_km_per_s": 1.8, "median_lifetime_ps": 17, "percent_of_heat_capacity_that_carries_half_the_heat": 1.2}, "heat_carriers_along_the_worst_direction": {"median_speed_km_per_s": 1.6, "median_lifetime_ps": 22, "percent_of_heat_capacity_that_carries_half_the_heat": 0.49}, "frequency_below_which_heat_is_carried_cm-1": {"50%": 51, "90%": 113}, "percent_of_heat_by_frequency_cm-1": {"0 to 20": 9, "20 to 40": 25, "40 to 60": 27, "60 to 80": 17, "80 to 100": 9, "100 to 120": 5, "120 to 140": 2, "140 to 160": 1, "160 to 180": 0, "over 180": 5}, "percent_of_heat_by_branch": {"1": 26, "2": 23, "3": 22, "4": 5, "5": 4, "6": 3, "7 to 42": 17}, "modes_that_carry_the_most_heat": [{"branch": 2, "at": "q = (0, 1/15, 1/7)", "equivalent_wavevectors": 4, "frequency_cm-1": 20, "speed_km_per_s": 2.7, "lifetime_ps": 160, "percent_of_heat": 3.0}, {"branch": 3, "at": "q = (1/3, 0, 0)", "equivalent_wavevectors": 2, "frequency_cm-1": 34, "speed_km_per_s": 4.8, "lifetime_ps": 53, "percent_of_heat": 2.4}, {"branch": 3, "at": "q = (0, 1/15, 0)", "equivalent_wavevectors": 2, "frequency_cm-1": 28, "speed_km_per_s": 5.1, "lifetime_ps": 60, "percent_of_heat": 2.3}, {"branch": 3, "at": "q = (1/3, 1/15, 0)", "equivalent_wavevectors": 4, "frequency_cm-1": 44, "speed_km_per_s": 4.8, "lifetime_ps": 27, "percent_of_heat": 1.8}, {"branch": 3, "at": "q = (0, 0, 1/7)", "equivalent_wavevectors": 2, "frequency_cm-1": 23, "speed_km_per_s": 5.0, "lifetime_ps": 52, "percent_of_heat": 1.6}, {"branch": 1, "at": "q = (0, 1/15, 1/7)", "equivalent_wavevectors": 4, "frequency_cm-1": 16, "speed_km_per_s": 2.3, "lifetime_ps": 120, "percent_of_heat": 1.6}, {"branch": 1, "at": "q = (0, 1/15, 0)", "equivalent_wavevectors": 2, "frequency_cm-1": 14, "speed_km_per_s": 2.5, "lifetime_ps": 160, "percent_of_heat": 1.4}, {"branch": 2, "at": "q = (1/3, 0, −1/7)", "equivalent_wavevectors": 2, "frequency_cm-1": 20, "speed_km_per_s": 2.5, "lifetime_ps": 130, "percent_of_heat": 1.3}], "heat_capacity_weighted_anharmonic_linewidth_percent_of_frequency": 1.6, "cubic_forces_at_classical_thermal_displacements_percent_of_harmonic": 15, "four_phonon_percent_of_heat_carrying_phonons_scattering": 7, "tunnelling_percent_of_conductivity": 4}, "structure": {"cell": {"a": 15.88, "b": 4.091, "c": 10.07, "beta": 97.78}, "sites": [["La", "4i", 0.0447, 0, 0.2696], ["La", "4i", 0.2014, 0, 0.6706], ["La", "4i", 0.3854, 0, 0.0481], ["O", "4i", 0.4663, 0, 0.8565], ["N", "4i", 0.1013, 0, 0.8105], ["S", "4i", 0.2108, 0, 0.1552], ["S", "4i", 0.369, 0, 0.5235]], "relaxed_in": "r²SCAN", "starting_structure": "a calculated one, made by putting other elements into a structure from the Materials Project or the Crystallography Open Database and relaxing it with the learned potential PET-OMat"}, "ground_state": {"method": "r²SCAN", "program": "dft", "energy_above_hull_meV_per_atom": 4, "magnetic_order": "none"}, "notes_on_the_results": {"notes": ["The direction of the lowest principal value lies 7° from c.", "The conductivity would be 9% higher without four-phonon scattering, and 1% lower in the relaxation-time approximation.", "Our own correction for the longest sound waves, which phono3py's mesh samples poorly, gives 10% of the conductivity.", "The grains' walls are taken to scatter every phonon. The conductivity in grains includes 0.19 W/(m K) of tunnelling, which was calculated again with the walls' scattering added to the modes' widths. The values by axis within one grain include tunnelling.", "Tunnelling isn't calculated again for the mean values without four-phonon scattering and with one isotope of each element, but is held at 0.19 W/(m K).", "By the fitted force constants, the lowest optical mode at Γ is 63 cm⁻¹, moving the atoms mostly along a, with 87% of its kinetic energy on La (58% on La1 and 24% on La2); and the lowest mode of the waves that double the cell, at q = (0, 0, 1/2), is 21 cm⁻¹, moving the atoms mostly along a, with 84% of its kinetic energy on La (36% on La1 and 28% on La3). Under 40 cm⁻¹ the fit can be off by tens of cm⁻¹, and can hide a weak instability. A mode can be low because its atoms are heavy, so these shares needn't show which atom is held most loosely.", "A separate calculation of its harmonic spectrum, by frozen waves, found no imaginary mode at its own wavevectors."]}, "run_times": {"this_property": ["Drawing of randomly displaced supercells: 2 s on 4 vCPUs (AMD EPYC).", "r²SCAN single point, 66 runs: from 9 s (56 atoms, 4 k-points) to 31 s (70 atoms, 2×2×2 k-mesh) on 16 vCPUs (AMD EPYC), summing to 16 min.", "r²SCAN single point, 38 runs: from 16 s (42 atoms, 4 k-points) to 34 s (70 atoms, 2 k-points) on 4 vCPUs (AMD EPYC), summing to 16 min.", "r²SCAN DFPT permittivity and Born charges with their ground state (14 atoms, 60 k-points, further k-points of its own for the field's response): 32 s on 16 vCPUs (AMD EPYC).", "phono3py and FourPhonon, phonon Boltzmann transport with three-phonon scattering and randomly sampled four-phonon processes, after a fit of force constants to given forces (14 atoms, 630 three-phonon q-points): 7.5 min on 16 vCPUs (AMD EPYC).", "Together these used 7.4 vCPU-hours."]}}